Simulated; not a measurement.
{"formula": "Ti2InN", "space_group": "P6_3/mmc", "property": "Raman spectrum", "method": {"name": "harmonic modes at Γ, from force constants by perturbation theory in r²SCAN", "program": "The DFT code, with our own scripts for the modes and their symmetries", "known_error": "In our tests on 8 metals, half of 23 measured Raman lines were met within 2.1%, but three were 13 to 15% off."}, "notes": ["The lines' areas aren't calculated.", "The k-points can move a metal's low modes far: in our tests a denser mesh raised one by half in one metal, and made a large imaginary one real in another."], "caution": "Some of these results are doubtful; see the notes after them.", "structure": {"cell": {"a": 3.068, "c": 14.036}, "sites": [["Ti", "4f", "1/3", "2/3", 0.5797], ["In", "2c", "1/3", "2/3", 0.25], ["N", "2a", 0, 0, 0]], "relaxed_in": "r²SCAN", "starting_structure": "a calculated one from the Materials Project"}, "values": {"lines_allowed_by_symmetry": 4, "strongest_line_cm-1": null, "strongest_line_percent_of_area": null, "strongest_line_efficiency_1e-9_per_cm_per_sr": null, "total_efficiency_1e-9_per_cm_per_sr": null, "lines": [{"frequency_cm-1": 67, "symmetry": "E2g", "kinetic_energy_and_motion": "In 98%"}, {"frequency_cm-1": 204, "symmetry": "E2g", "kinetic_energy_and_motion": "Ti 98%"}, {"frequency_cm-1": 206, "symmetry": "E1g", "kinetic_energy_and_motion": "Ti 100%"}, {"frequency_cm-1": 330, "symmetry": "A1g", "kinetic_energy_and_motion": "Ti 100%"}], "optical_modes_by_where_symmetry_allows_them": {"Raman": "A1g + E1g + 2E2g", "infrared": "2A2u + 2E1u", "neither Raman nor infrared": "2B1g + 2B2u + 2E2u"}}, "ground_state": {"method": "r²SCAN", "program": "dft", "energy_above_hull_meV_per_atom": 0, "magnetic_order": "none"}, "notes_on_the_results": {"notes": ["In r²SCAN the crystal has no gap, so any laser would be in resonance.", "A separate calculation of its harmonic spectrum, by frozen waves, found no imaginary mode at its own wavevectors."]}, "run_times": {"this_property": ["r²SCAN DFPT Γ-point phonons with their ground state (8 atoms, 1,024 k-points): 3.1 min on 16 vCPUs (AMD EPYC)."]}}